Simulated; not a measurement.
{"formula": "Li3NpCl8", "space_group": "R-3m", "property": "Mössbauer parameters", "of": {"nucleus": "237Np"}, "method": {"name": "r²SCAN+rVV10", "program": "dft", "known_error": "In our tests its isomer shifts missed 6 measured ones by 6 mm/s on average, of a range of 92."}, "notes": ["The parameters are for atoms at rest. They are calculated with harder PAW data than usual. Velocities are for the γ ray of 59.54 keV. The coupling is eQVzz, for the ground level's tabulated quadrupole moment Q of +3886 mb (Stone, IAEA, INDC(NDS)-0833, 2021).", "The isomer shift is against NpAl₂, from the density at the nucleus by a straight line that is fitted to the measured shifts of 6 sites. So few sites, of which only one is in a metal, make the known error itself unsure. The one of Np(VI) was missed by 16 mm/s when it was left out of the fit. We haven't compared this nucleus's calculated couplings with measured ones.", "Spin–orbit coupling is left out, which can move the gradients at and beside Np. In our tests it moved some heavy elements' by next to nothing, and Bi's in Bi₂Se₃ by over half.", "The gradients are those of the magnetic state, whose order, uneven filling of the orbitals or slight distortion can give a site a gradient or an asymmetry that the structure's symmetry forbids.", "The remaining notes are on the crystal's structure and ground state.", "A partly filled 5f shell has several states in r²SCAN, and a calculation can end in one that is up to 0.1 eV per atom above the lowest, with another gap and another ranking of the magnetic orders.", "The ground state's moments on neptunium are the spins alone, without the orbital moments that spin–orbit coupling brings. The real moments on neptunium, and their order, may be quite different, or they may vanish.", "r²SCAN puts the filled 5f levels of neptunium too high and the empty ones too low, so the real gap may be much wider than r²SCAN's, as it was by 1.5 to 2 eV in our tests of three dioxides.", "r²SCAN+rVV10 can choose the wrong magnetic order, or give one to a crystal that really has none."], "caution": "The crystal's structure or ground state is in some doubt; see the notes after the results.", "values": {"sites": {"Np": {"isomer_shift_mm_per_s": -26, "quadrupole_coupling_mm_per_s": null}}}, "structure": {"cell": {"a": 7.499, "c": 17.262}, "sites": [["Li", "9d", 0.5, 0, 0.5], ["Np", "3b", 0, 0, 0.5], ["Cl", "6c", 0, 0, 0.2282], ["Cl", "18h", 0.157, 0.843, 0.5858]], "relaxed_in": "r²SCAN+rVV10", "starting_structure": "a calculated one from the Alexandria database"}, "ground_state": {"method": "r²SCAN+rVV10", "program": "dft", "energy_above_hull_meV_per_atom": null, "magnetic_order": "ferromagnetic", "kind_of_order_is_decided_in_this_method": false}, "notes_on_the_results": {"notes": ["At Np the calculation gives a quadrupole coupling eQVzz of +5.19 mm/s, from Vzz = +2.65 along c and η = 0.01, with Vzz in 10²¹ V/m².", "No quadrupole coupling is given as a value, since the f shell may be partly filled, and this calculation can't be relied on for which of its orbitals are filled.", "No hyperfine field is given, since at Np it usually comes mostly from the 5f electrons' orbital moment, which needs spin–orbit coupling.", "The remaining notes are on the crystal's structure and ground state.", "The magnetic order is undecided, since the lowest states are too close to rank with confidence. The spins lie 7.2 Å or more apart and hardly couple, so they would be paramagnetic at all but the lowest temperatures.", "The gap depends on the order: in r²SCAN+rVV10 and on the same k-points, another state, with opposed spins and no net moment, has a gap that is 0.09 eV wider.", "The f electrons can settle in several states here, and a plain start needn't reach the lowest. So after a first relaxation and search of the magnetic orders, the DFT code searched for it, on coarse settings and with no symmetry imposed. The r²SCAN+rVV10 structure and order were then found again, starting from that search's orbitals, which have less symmetry than the structure that is given, as the final ones may. A lower state may still exist, as in a larger cell. The crystal isn't compared with competing phases, since their orbitals weren't searched in that way. The ground state wasn't run with spin–orbit coupling."]}, "run_times": {"this_property": ["r²SCAN+rVV10 single point with electric field gradients (12 atoms, 144 k-points, spin-polarised, 800 eV cutoff): 4.9 min on 16 vCPUs (Intel Xeon)."]}}